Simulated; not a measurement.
{"formula": "C6H10FNO4", "space_group": "P-1", "property": "Bader charges", "method": {"name": "r²SCAN+rVV10, with Bader's analysis of the density", "program": "our DFT code", "known_error": "In our tests on over 100 crystals, our DFT code's and VASP's mean charges of an element differed by 0.01 e in the median, and by about 0.3 e at most, in perchlorates, where our DFT code's match a calculation with all the electrons."}, "notes": ["Sites are numbered by element in the order of the structure's list, and are given only where an element's atoms differ by 0.05 e or more.", "A Bader charge is not an oxidation state: in a salt it's usually smaller, and in an alloy it also counts how the atoms share the space.", "Our own script averages the atoms' charges, and gives any maximum of the density on a bond between two like atoms of a non-metal or metalloid to those atoms.", "The remaining notes are on the crystal's structure and ground state.", "In a crystal of molecules, the gap in r²SCAN+rVV10 was typically 35 to 45% narrower than by G₀W₀ in our tests."], "structure": {"cell": {"a": 6.412, "b": 6.501, "c": 9.544, "alpha": 99.09, "beta": 100.34, "gamma": 100.61}, "sites": [["C", "2i", 0.069, 0.0469, 0.2753], ["C", "2i", 0.19, 0.6254, 0.8877], ["C", "2i", 0.2685, 0.7945, 0.334], ["C", "2i", 0.3012, 0.1334, 0.2598], ["C", "2i", 0.4072, 0.9421, 0.259], ["C", "2i", 0.4101, 0.8247, 0.1083], ["H", "2i", 0.0382, 0.2273, 0.6253], ["H", "2i", 0.0113, 0.1628, 0.3454], ["H", "2i", 0.0462, 0.0031, 0.8293], ["H", "2i", 0.0171, 0.5788, 0.8404], ["H", "2i", 0.2456, 0.5003, 0.5146], ["H", "2i", 0.2737, 0.7256, 0.825], ["H", "2i", 0.2596, 0.4858, 0.8948], ["H", "2i", 0.3079, 0.2052, 0.1647], ["H", "2i", 0.3903, 0.3894, 0.611], ["H", "2i", 0.3898, 0.2509, 0.3566], ["O", "2i", 0.2083, 0.7453, 0.0328], ["O", "2i", 0.2452, 0.419, 0.5922], ["O", "2i", 0.325, 0.6382, 0.3761], ["O", "2i", 0.4266, 0.1928, 0.9343], ["N", "2i", 0.0877, 0.8616, 0.3412], ["F", "2i", 0.3806, 0.0036, 0.6616]], "relaxed_in": "r²SCAN+rVV10", "starting_structure": "a measured one from the Crystallography Open Database"}, "values": {"mean_charges_e": {"C": 0.77, "H": 0.23, "O": -1.22, "N": -1.32, "F": -0.67}, "charges_of_unlike_sites_e": {"C1": 0.36, "C2": 0.4, "C3": 1.58, "C4": 0.0, "C5": 0.55, "C6": 1.7, "H1": 0.54, "H2": 0.06, "H3": 0.07, "H4": 0.06, "H5": 0.63, "H6": 0.08, "H7": 0.09, "H8": 0.07, "H9": 0.62, "H10": 0.07, "O1": -1.15, "O2": -1.25, "O3": -1.27, "O4": -1.22}, "mean_basin_volumes_Å3": {"C": 6.7, "H": 4.9, "O": 17.1, "N": 14.0, "F": 14.4}}, "ground_state": {"method": "r²SCAN+rVV10", "program": "our DFT code", "energy_above_hull_meV_per_atom": 204, "magnetic_order": "none"}, "notes_on_the_results": {"notes": ["The remaining notes are on the crystal's structure and ground state.", "Its volume ends 6% smaller than in the measured structure from which it began. The calculation leaves out thermal and zero-point expansion."]}, "run_times": {"this_property": ["Our DFT code, r²SCAN+rVV10 single point with Bader charges (44 atoms, 120 k-points): 29 s on 16 vCPUs (AMD EPYC)."]}}